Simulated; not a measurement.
{"formula": "Ca2NiRh2", "space_group": "Immm", "property": "altermagnetism and spin splitting", "method": {"name": "r²SCAN", "program": "dft", "known_error": "Its classing of a given order agreed with a second analysis for all 137 antiferromagnets in our tests, so it is as sure as the calculated order and structure."}, "notes": ["In the calculated order, spins are parallel out to 2.60 Å, and opposed in all of the Rh–Rh pairs at 4.27 Å and in half at 4.94 Å. The real crystal's pattern can be another."], "caution": "The crystal's structure or ground state is in some doubt; see the notes after the results.", "structure": {"cell": {"a": 4.267, "b": 5.11, "c": 8.901}, "sites": [["Ca", "4i", 0, 0, 0.3023], ["Ni", "2b", 0, 0.5, 0.5], ["Rh", "4g", 0, 0.254, 0]], "relaxed_in": "r²SCAN", "starting_structure": "a calculated one from the Alexandria database"}, "values": {"is_altermagnet": false, "largest_spin_moment_within_a_sphere_μB": 0.34}, "ground_state": {"method": "r²SCAN", "program": "dft", "energy_above_hull_meV_per_atom": 60, "magnetic_order": "antiferromagnetic", "kind_of_order_is_decided_in_this_method": false}, "notes_on_the_results": {"notes": ["It isn't an altermagnet, since a translation takes one spin's atoms to the other's, which makes the two spins' bands the same at every k-point. None of the orders that were searched is one.", "The remaining notes are on the crystal's structure and ground state.", "The magnetic order is undecided, since the lowest states are too close to rank with confidence. DFT often gives a metal weak moments that the real one lacks, so this one's may not be real.", "The ground state leaves out spin–orbit coupling, which is strong on Rh, and can change or remove the moments, and with them the order and any gap."]}}